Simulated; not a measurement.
{"formula": "LuCo3B2", "space_group": "P6/mmm", "property": "surface energy and work function", "of": {"face": "(0 0 0 1)", "termination": "half a plane of LuB2, with 3 Co at 1.46 Å beneath it as cut"}, "method": {"name": "r²SCAN on a slab", "program": "dft"}, "notes": ["The cut leaves half of one plane on each side, and a face that ends in a whole plane can have very different values.", "The cut breaks 28.0 Co–B (2.05 Å), 28.0 Lu–Co (2.89 Å), 9.3 Lu–B (2.87 Å) and 4.7 Lu–Lu (2.93 Å) bonds per nm², for the two new faces together.", "The slab is bare and stoichiometric. A learned potential (PET-OMat) chose its cut and starting positions, from which r²SCAN relaxed it.", "The remaining notes are on the crystal's structure and ground state.", "r²SCAN puts the magnetic metals Cr, Fe and Co too low in energy beside many of their compounds, so one that has been made can seem unstable, most of all where that element is among its competing phases.", "r²SCAN can give a metal moments that are too large, or that the real one lacks, and can choose the wrong order."], "caution": "Some of these results are doubtful; see the notes after them.", "values": {"surface_energy_J_per_m2": null, "work_function_eV": null}, "structure": {"cell": {"a": 4.972, "c": 2.929}, "sites": [["Lu", "1a", 0, 0, 0], ["Co", "3g", 0.5, 0, 0.5], ["B", "2c", "1/3", "2/3", 0]], "relaxed_in": "r²SCAN", "starting_structure": "a measured one from the Crystallography Open Database", "slab": {"atoms": 48, "thickness_A": 11.7, "surface_cell": {"a": 4.97, "b": 8.61, "gamma": 90.0}}}, "ground_state": {"method": "r²SCAN", "program": "dft", "energy_above_hull_meV_per_atom": 7, "magnetic_order": "ferrimagnetic", "kind_of_order_is_decided_in_this_method": false}, "notes_on_the_results": {"notes": ["The slab, or the cell that it's set against, may not have kept the crystal's state of spins and orbitals. So its figures are unreliable, and none is given as a value."], "on_the_method": {"known_error": "None applies, since it gives no value."}}, "run_times": {"this_property": ["The learned potential PET-OMat, first guess at the structure, which DFT may not use (6 atoms): 10 s on 4 vCPUs (Intel Xeon).", "The learned potential PET-OMat, screening and relaxations of candidate slabs, 3 runs (at most 96 atoms): from 49 s (1 face) to 2.7 min (11 faces) on 16 vCPUs (Intel Xeon), summing to 4.4 min.", "r²SCAN relaxation in a fixed cell, 5 runs (spin-polarised, cell with vacuum): from 70 s (24 atoms, 64 k-points, 5 steps) to 8.8 min (60 atoms, 35 k-points, 8 steps) on 16 vCPUs (Intel Xeon), summing to 27 min.", "r²SCAN single point, 10 runs (spin-polarised): from 15 s (6 atoms, 2,783 k-points) to 9.8 min (60 atoms, 60 k-points, cell with vacuum) on 16 vCPUs, summing to 33 min.", "Together these used 17 vCPU-hours.", "These runs were for 5 cuts of its faces together."]}}